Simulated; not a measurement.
{"formula": "KCeCdBr6", "space_group": "P-31c", "property": "relaxed structure and formation energy", "method": {"name": "r²SCAN+U (U = 1 eV on Ce)", "program": "dft", "known_error": "On oxides and halides of Ce and uranium in our tests, it missed measured formation enthalpies by 0.04 eV per atom on average."}, "notes": ["A learned potential took the relaxation's first steps, and DFT finished it. No distortion of lower symmetry was looked for, except any that an order of spins or orbitals brings, so the crystal may be unstable against one.", "The hull is built from a list of measured and predicted phases of these elements, in the same method. Most of those were relaxed by a learned potential and then loosely by DFT, which in a few left the potential's cell as it was.", "The energies of the metals with a U, and of O₂, F₂ and Cl₂, each have a shift that is fitted to measured formation enthalpies.", "Our list of phases has no other structure of this formula, so none was compared.", "The electrons with a U may settle in several states, and this is the lowest that a search found in this cell. The moment on Ce is the spin alone, without the orbital moment, which opposes the spin and is usually larger.", "In our tests on UO₂, CeO₂ and CeF₃, the gap in r²SCAN+U was about 1 to 3 eV too narrow (against the measured gaps in Chen and Kaltsoyannis, J. Phys. Chem. C 126, 11426, 2022; Lukens et al., Chemical Science, 2023; and Itoh et al., Journal of Luminescence, 2009).", "r²SCAN+U can choose the wrong magnetic order, or give one to a crystal that really has none."], "caution": "Some of these results are doubtful; see the notes after them.", "values": {"formation_energy_eV_per_atom": -1.782, "energy_above_hull_meV_per_atom": 33, "band_gap_eV": 2.13, "gap_is_direct": true, "least_direct_gap_eV": 2.13, "density_g_per_cm3": 3.83, "volume_Å3_per_atom": 37.14, "magnetic_order": "ferromagnetic", "kind_of_order_is_decided_in_this_method": false, "net_moment_μB_per_formula_unit": 1.0, "dimensions_of_bonding": 3, "is_polar": false, "nearest_neighbours_Å": {"Cd–Br": 2.8, "Ce–Br": 2.93, "K–Br": 3.3}, "neighbours": {"K": "6 Br at 3.30 Å [KBr₆ octahedron]", "Ce": "6 Br at 2.93 Å [CeBr₆ octahedron, angles 82 to 96°]", "Cd": "6 Br at 2.80 Å [CdBr₆ octahedron, angles 87 to 96°]", "Br": "1 Cd at 2.80 Å, 1 Ce at 2.93 Å and 1 K at 3.30 Å"}, "lowest_mixture_of_other_formulas": [{"formula": "K2CeBr5", "space_group": "Pnma", "share_of_atoms": 0.444, "formation_energy_eV_per_atom": -2.16, "structure_is_from": "the Materials Project"}, {"formula": "CdBr2", "space_group": "P6_3mc", "share_of_atoms": 0.333, "formation_energy_eV_per_atom": -1.066, "structure_is_from": "the Materials Project"}, {"formula": "CeBr3", "space_group": "P6_3/m", "share_of_atoms": 0.222, "formation_energy_eV_per_atom": -2.246, "structure_is_from": "the Materials Project"}], "energy_above_that_mixture_meV_per_atom": 33}, "structure": {"cell": {"a": 7.365, "c": 14.228}, "sites": [["K", "2b", 0, 0, 0], ["Ce", "2c", "1/3", "2/3", 0.25], ["Cd", "2d", "2/3", "1/3", 0.25], ["Br", "12i", 0.014, 0.372, 0.6348]], "relaxed_in": "r²SCAN+U (U = 1 eV on Ce)", "before_relaxation": {"source": "a calculated one from the Alexandria database", "space_group": "P-31c", "cell": {"a": 7.421, "c": 14.535}, "sites": [["K", "2b", 0, 0, 0], ["Ce", "2c", "1/3", "2/3", 0.25], ["Cd", "2d", "2/3", "1/3", 0.25], ["Br", "12i", 0.011, 0.373, 0.6363]]}}, "notes_on_the_results": {"notes": ["Through its 6 Br, Ce shares edges with 3 Cd. Through its 6 Br, Cd shares edges with 3 Ce. That count leaves out K.", "The formation energy is relative to bcc K, Ce's fitted energy, hcp Cd and solid Br₂.", "The magnetic order is undecided, since the lowest states are too close to rank with confidence. The spins lie 7.4 Å or more apart and hardly couple, so they would be paramagnetic at all but the lowest temperatures.", "Occupations of the f shells' natural orbitals, out of 1 for each spin, with U = 1 eV on Ce: Ce, majority 1.00, 0.04, 0.03 × 2, 0.01 × 3 and minority 0.02 × 3, 0.01 × 3, 0.00.", "The band gap is direct, at M. Both edges of the gap belong to the majority spin."]}, "run_times": {"relaxation_and_ground_state": ["The learned potential PET-MAD, first guess at the structure, which DFT may not use (18 atoms): 12 s on 4 vCPUs (Intel Xeon).", "r²SCAN+U single point, 8 runs (18 atoms): from 31 s (12 k-points, spin-polarised, light settings) to 1.8 min (18 k-points, spin-polarised) on 4 vCPUs (Intel Xeon), summing to 8.9 min.", "r²SCAN+U single point, 4 runs (36 atoms, spin-polarised, light settings): from 20 s (9 k-points) to 1.7 min (16 k-points) on 16 vCPUs (Intel Xeon), summing to 4.6 min.", "r²SCAN+U search for the lowest filling of the orbitals, 2 runs (18 atoms, 4 k-points, spin-polarised, light settings): 30 s to 3.1 min each on 4 vCPUs (Intel Xeon).", "r²SCAN+U relaxation, 3 runs (18 atoms, spin-polarised): from 56 s to 1.7 min (both of those: 75 k-points, 2 steps) on 16 vCPUs (Intel Xeon), summing to 4.2 min.", "r²SCAN+U single point with band energies, 2 runs (18 atoms, 75 k-points, spin-polarised): 61 s (bands at 30 k-points) and 1.7 min (bands at 14 k-points) on 16 vCPUs (Intel Xeon).", "Together these used 3.9 vCPU-hours."]}}